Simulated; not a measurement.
{"formula": "NaPuBr6", "space_group": "R-3", "property": "magnetic ordering temperature, exchange couplings and magnons", "method": {"name": "r²SCAN+U (U = 1 eV on Pu) fit to collinear orders' energies, with a classical Monte Carlo", "program": "The DFT code and UppASD 6.0.2", "known_error": "Our tests had too few crystals with such spins to give its error."}, "notes": ["These values belong to the calculated collinear order, which may well not be the real one, and another order would have others.", "The couplings are from the energies of collinear orders, with the relaxed crystal held. 10 runs were made, in cells of up to 32 atoms. The k-meshes have 24 to 49 points.", "The Curie–Weiss temperature is much rougher than an ordering temperature, and can have the wrong sign where couplings compete.", "With the same couplings, quantum spins S would have mean-field and Curie–Weiss temperatures (S + 1)/S times as large as these classical ones.", "With a U the couplings and magnons may still be too strong. Classical spins order too low, which can hide that in the temperature.", "The remaining notes are on the crystal's structure and ground state.", "r²SCAN+U can choose the wrong magnetic order, or give one to a crystal that really has none."], "caution": "Some of these results are doubtful; see the notes after them.", "values": {"neel_temperature_K": null}, "structure": {"cell": {"a": 6.97, "c": 19.338}, "sites": [["Na", "3a", 0, 0, 0], ["Pu", "3b", 0, 0, 0.5], ["Br", "18f", 0.0197, 0.3254, 0.4196]], "relaxed_in": "r²SCAN+U (U = 1 eV on Pu)", "starting_structure": "a calculated one from the Alexandria database"}, "ground_state": {"method": "r²SCAN+U", "program": "dft", "energy_above_hull_meV_per_atom": 103, "magnetic_order": "antiferromagnetic"}, "notes_on_the_results": {"notes": ["Because of the f moments of Pu, none of the figures below is given as a value.", "They are fitted to E = −Σ J e·e over pairs of unit vectors, so a positive J favours parallel spins. There are 2 couplings, out to 7.6 Å, which take in those of longer bonds. The fit misses the energies by 0.10 meV per spin, where those energies span 4.7 meV per spin. So large a misfit could hide weak couplings that matter, so the results are rough. The spins are Pu 3.0 μB, by the orders' net moments. Spin–orbit coupling is left out, and the functional describes the f moments of Pu badly, so what follows may be far from the truth.", "The chief couplings in meV, each with the first atom's number of such neighbours and how their spins lie: Pu–Pu −0.75 (6 at 6.97 Å, 67% opposed), −0.42 (6 at 7.60 Å, 67% opposed).", "All of one atom's couplings add up to: Pu +2.34 meV. In such a sum each counts as positive where it favours this order. In the model, parallel spins lie 4.7 meV per spin above this order, with the structure held.", "Cooled in UppASD, the model ends in a spiral or canted state, 0.07 meV per spin below this order. That gain is 5.8% of the cooled state's energy. In that state the Pu–Pu pairs at 6.97 Å that are parallel in this order have a mean cosine of +0.31, and the Pu–Pu pairs at 6.97 Å that are opposed in this order have a mean cosine of −0.81. The gain is under twice what the fit misses its own energies by, so it doesn't show which state is really lower.", "In a classical Monte Carlo (UppASD) the cooled state orders at 3.1 K, against 9.6 K in mean field. That state isn't the collinear order that was calculated. The Curie–Weiss temperature is −27 K for these classical spins.", "The remaining notes are on the crystal's structure and ground state.", "The ground state's moments on plutonium are the spins alone, without the orbital moments that spin–orbit coupling brings. The real moments on plutonium, and their order, may be quite different, or they may vanish."]}, "run_times": {"this_property": ["r²SCAN+U single point, 10 runs (spin-polarised): from 20 s (16 atoms, 49 k-points) to 3.2 min (32 atoms, 24 k-points) on 16 vCPUs, summing to 12 min.", "UppASD, classical Heisenberg Monte Carlo temperature scan with the model's ground state (2 spins and 12 couplings per cell, supercells of some thousands of spins): 26 s on 16 vCPUs (Intel Xeon).", "Together these used 3.2 vCPU-hours."]}}